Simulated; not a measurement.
{"series": "H₂ splitting across the bonds of amorphous Si₄O₅N₂", "what_changes": "the bond", "about": "These values are gathered from the members' own records, and the series may have further members that aren't given here. A pair of members is compared in the methods that have both. The methods disagree on it if two put it in opposite orders, each by more than any stated margin, and it's otherwise too close to tell if one is within that margin. Signs are counted likewise. A percentage is null where the mean size is within the margin. Agreement between methods doesn't show that they're right.", "quantities": [{"quantity": "the lowest top over the free gas, in eV", "methods_and_checks": ["Plane-wave PAW DFT in VASP 6.6.1, at Γ, in periodic amorphous cells with no surface, which a learned potential quenched or annealed and DFT relaxed. The learned potential PET-MAD searched the bonds, and r²SCAN+rVV10 repeated a few. The other methods are single points at its structures. A molecule H–Y splits across a bond M–X, to give M–Y and X–H. It reacts, with no second one to help it, and energies have no zero-point term. A top is a path's highest saddle, and its barrier counts from the lowest minimum found before it, inside the film. A lowest value is among the few bonds that DFT repeated, and a typical one is a mean over about three near the potential's median. Energies over the free gas include the strain of making room in a cell of fixed volume, which a surface would spare, and which can outweigh the bonds' own energies in a dense film or for a large molecule. At a metal, Y usually ends among several cations, of which M is only one and needn't be the nearest, so a film's different bonds can give much the same products. In a silicate X may have no second Si, so that the reaction there cuts no bridge between two Si. These reactions missed our thin check against measurements: the lowest energies of reaction were about 1.1 eV (530%) too low, the measured ones lay between our lowest and typical ones, and one of three orders was wrong. In small molecules all four functionals put such tops about 0.2 eV (15%) under CCSD(T)'s, so their agreement doesn't bound the error. A typical value is also unsure by about 0.2 eV (11 to 27%), from the choice of bonds. In films with a metal, a harder search moved values by up to 0.4 eV (about half their size), and a large molecule's typical ones by far more."], "members": [{"member": "Si–N", "r²SCAN+rVV10": 1.23, "r²SCAN": 1.32, "rev-vdW-DF2": 1.37, "PBE0-D3(BJ)": 1.16}, {"member": "Si–O", "r²SCAN+rVV10": 1.34, "r²SCAN": 1.45, "rev-vdW-DF2": 1.45, "PBE0-D3(BJ)": 1.28}], "agreement": {"margin": 0.1, "all methods": {"on_each_member's_sign": {"agree": 2, "disagree": 0}, "on_each_pair's_order": {"agree": 0, "disagree": 0, "too_close_to_tell": 1}}, "r²SCAN against r²SCAN+rVV10": {"on_each_member's_sign": {"agree": 2, "disagree": 0}, "on_each_pair's_order": {"agree": 1, "disagree": 0}, "mean_difference": 0.1, "mean_absolute_difference_as_percent_of_the_mean_size": 7.8, "mean_absolute_difference_in_changes_between_members_as_percent_of_their_mean_size": 18.2}, "rev-vdW-DF2 against r²SCAN+rVV10": {"on_each_member's_sign": {"agree": 2, "disagree": 0}, "on_each_pair's_order": {"agree": 0, "disagree": 0, "too_close_to_tell": 1}, "mean_difference": 0.125, "mean_absolute_difference_as_percent_of_the_mean_size": 9.7, "mean_absolute_difference_in_changes_between_members_as_percent_of_their_mean_size": 27.3}, "PBE0-D3(BJ) against r²SCAN+rVV10": {"on_each_member's_sign": {"agree": 2, "disagree": 0}, "on_each_pair's_order": {"agree": 1, "disagree": 0}, "mean_difference": -0.065, "mean_absolute_difference_as_percent_of_the_mean_size": 5.1, "mean_absolute_difference_in_changes_between_members_as_percent_of_their_mean_size": 9.1}}}, {"quantity": "the barrier at the bond with the lowest top, in eV", "methods_and_checks": ["Plane-wave PAW DFT in VASP 6.6.1, at Γ, in periodic amorphous cells with no surface, which a learned potential quenched or annealed and DFT relaxed. The learned potential PET-MAD searched the bonds, and r²SCAN+rVV10 repeated a few. The other methods are single points at its structures. A molecule H–Y splits across a bond M–X, to give M–Y and X–H. It reacts, with no second one to help it, and energies have no zero-point term. A top is a path's highest saddle, and its barrier counts from the lowest minimum found before it, inside the film. A lowest value is among the few bonds that DFT repeated, and a typical one is a mean over about three near the potential's median. Energies over the free gas include the strain of making room in a cell of fixed volume, which a surface would spare, and which can outweigh the bonds' own energies in a dense film or for a large molecule. At a metal, Y usually ends among several cations, of which M is only one and needn't be the nearest, so a film's different bonds can give much the same products. In a silicate X may have no second Si, so that the reaction there cuts no bridge between two Si. These reactions missed our thin check against measurements: the lowest energies of reaction were about 1.1 eV (530%) too low, the measured ones lay between our lowest and typical ones, and one of three orders was wrong. In small molecules all four functionals put such tops about 0.2 eV (15%) under CCSD(T)'s, so their agreement doesn't bound the error. A typical value is also unsure by about 0.2 eV (11 to 27%), from the choice of bonds. In films with a metal, a harder search moved values by up to 0.4 eV (about half their size), and a large molecule's typical ones by far more."], "members": [{"member": "Si–N", "r²SCAN+rVV10": 0.92, "r²SCAN": 0.89, "rev-vdW-DF2": 0.98, "PBE0-D3(BJ)": 0.9}, {"member": "Si–O", "r²SCAN+rVV10": 1.03, "r²SCAN": 1.02, "rev-vdW-DF2": 1.06, "PBE0-D3(BJ)": 1.01}], "agreement": {"margin": 0.1, "all methods": {"on_each_member's_sign": {"agree": 2, "disagree": 0}, "on_each_pair's_order": {"agree": 0, "disagree": 0, "too_close_to_tell": 1}}, "r²SCAN against r²SCAN+rVV10": {"on_each_member's_sign": {"agree": 2, "disagree": 0}, "on_each_pair's_order": {"agree": 1, "disagree": 0}, "mean_difference": -0.02, "mean_absolute_difference_as_percent_of_the_mean_size": 2.1, "mean_absolute_difference_in_changes_between_members_as_percent_of_their_mean_size": 18.2}, "rev-vdW-DF2 against r²SCAN+rVV10": {"on_each_member's_sign": {"agree": 2, "disagree": 0}, "on_each_pair's_order": {"agree": 0, "disagree": 0, "too_close_to_tell": 1}, "mean_difference": 0.045, "mean_absolute_difference_as_percent_of_the_mean_size": 4.6, "mean_absolute_difference_in_changes_between_members_as_percent_of_their_mean_size": 27.3}, "PBE0-D3(BJ) against r²SCAN+rVV10": {"on_each_member's_sign": {"agree": 2, "disagree": 0}, "on_each_pair's_order": {"agree": 1, "disagree": 0}, "mean_difference": -0.02, "mean_absolute_difference_as_percent_of_the_mean_size": 2.1, "mean_absolute_difference_in_changes_between_members_as_percent_of_their_mean_size": 0.0}}}, {"quantity": "the lowest energy of reaction, in eV", "methods_and_checks": ["Plane-wave PAW DFT in VASP 6.6.1, at Γ, in periodic amorphous cells with no surface, which a learned potential quenched or annealed and DFT relaxed. The learned potential PET-MAD searched the bonds, and r²SCAN+rVV10 repeated a few. The other methods are single points at its structures. A molecule H–Y splits across a bond M–X, to give M–Y and X–H. It reacts, with no second one to help it, and energies have no zero-point term. A top is a path's highest saddle, and its barrier counts from the lowest minimum found before it, inside the film. A lowest value is among the few bonds that DFT repeated, and a typical one is a mean over about three near the potential's median. Energies over the free gas include the strain of making room in a cell of fixed volume, which a surface would spare, and which can outweigh the bonds' own energies in a dense film or for a large molecule. At a metal, Y usually ends among several cations, of which M is only one and needn't be the nearest, so a film's different bonds can give much the same products. In a silicate X may have no second Si, so that the reaction there cuts no bridge between two Si. These reactions missed our thin check against measurements: the lowest energies of reaction were about 1.1 eV (530%) too low, the measured ones lay between our lowest and typical ones, and one of three orders was wrong. In small molecules all four functionals put such tops about 0.2 eV (15%) under CCSD(T)'s, so their agreement doesn't bound the error. A typical value is also unsure by about 0.2 eV (11 to 27%), from the choice of bonds. In films with a metal, a harder search moved values by up to 0.4 eV (about half their size), and a large molecule's typical ones by far more."], "members": [{"member": "Si–N", "r²SCAN+rVV10": -1.49, "r²SCAN": -1.45, "rev-vdW-DF2": -1.06, "PBE0-D3(BJ)": -1.71}, {"member": "Si–O", "r²SCAN+rVV10": -0.19, "r²SCAN": -0.08, "rev-vdW-DF2": -0.06, "PBE0-D3(BJ)": -0.34}], "agreement": {"margin": 0.1, "all methods": {"on_each_member's_sign": {"agree": 1, "disagree": 0, "too_close_to_tell": 1}, "on_each_pair's_order": {"agree": 1, "disagree": 0}}, "r²SCAN against r²SCAN+rVV10": {"on_each_member's_sign": {"agree": 1, "disagree": 0, "too_close_to_tell": 1}, "on_each_pair's_order": {"agree": 1, "disagree": 0}, "mean_difference": 0.075, "mean_absolute_difference_as_percent_of_the_mean_size": 8.9, "mean_absolute_difference_in_changes_between_members_as_percent_of_their_mean_size": 5.4}, "rev-vdW-DF2 against r²SCAN+rVV10": {"on_each_member's_sign": {"agree": 1, "disagree": 0, "too_close_to_tell": 1}, "on_each_pair's_order": {"agree": 1, "disagree": 0}, "mean_difference": 0.28, "mean_absolute_difference_as_percent_of_the_mean_size": 33.3, "mean_absolute_difference_in_changes_between_members_as_percent_of_their_mean_size": 23.1}, "PBE0-D3(BJ) against r²SCAN+rVV10": {"on_each_member's_sign": {"agree": 2, "disagree": 0}, "on_each_pair's_order": {"agree": 1, "disagree": 0}, "mean_difference": -0.185, "mean_absolute_difference_as_percent_of_the_mean_size": 22.0, "mean_absolute_difference_in_changes_between_members_as_percent_of_their_mean_size": 5.4}}}, {"quantity": "a typical top over the free gas, in eV", "methods_and_checks": ["Plane-wave PAW DFT in VASP 6.6.1, at Γ, in periodic amorphous cells with no surface, which a learned potential quenched or annealed and DFT relaxed. The learned potential PET-MAD searched the bonds, and r²SCAN+rVV10 repeated a few. The other methods are single points at its structures. A molecule H–Y splits across a bond M–X, to give M–Y and X–H. It reacts, with no second one to help it, and energies have no zero-point term. A top is a path's highest saddle, and its barrier counts from the lowest minimum found before it, inside the film. A lowest value is among the few bonds that DFT repeated, and a typical one is a mean over about three near the potential's median. Energies over the free gas include the strain of making room in a cell of fixed volume, which a surface would spare, and which can outweigh the bonds' own energies in a dense film or for a large molecule. At a metal, Y usually ends among several cations, of which M is only one and needn't be the nearest, so a film's different bonds can give much the same products. In a silicate X may have no second Si, so that the reaction there cuts no bridge between two Si. These reactions missed our thin check against measurements: the lowest energies of reaction were about 1.1 eV (530%) too low, the measured ones lay between our lowest and typical ones, and one of three orders was wrong. In small molecules all four functionals put such tops about 0.2 eV (15%) under CCSD(T)'s, so their agreement doesn't bound the error. A typical value is also unsure by about 0.2 eV (11 to 27%), from the choice of bonds. In films with a metal, a harder search moved values by up to 0.4 eV (about half their size), and a large molecule's typical ones by far more."], "members": [{"member": "Si–N", "note": "It's over 3 bonds. M and X stay bonded at 2 of them. A doubt at one of them: The path's own end is only 0.02 eV under its top, so the way on to the products' lowest form may pass higher.", "r²SCAN+rVV10": 2.64, "r²SCAN": 2.75, "rev-vdW-DF2": 2.6, "PBE0-D3(BJ)": 2.55}, {"member": "Si–O", "note": "It's over 3 bonds. M and X stay bonded at 1 of them.", "r²SCAN+rVV10": 2.65, "r²SCAN": 2.76, "rev-vdW-DF2": 2.57, "PBE0-D3(BJ)": 2.57}], "agreement": {"margin": 0.1, "all methods": {"on_each_member's_sign": {"agree": 2, "disagree": 0}, "on_each_pair's_order": {"agree": 0, "disagree": 0, "too_close_to_tell": 1}}, "r²SCAN against r²SCAN+rVV10": {"on_each_member's_sign": {"agree": 2, "disagree": 0}, "on_each_pair's_order": {"agree": 0, "disagree": 0, "too_close_to_tell": 1}, "mean_difference": 0.11, "mean_absolute_difference_as_percent_of_the_mean_size": 4.2, "mean_absolute_difference_in_changes_between_members_as_percent_of_their_mean_size": null}, "rev-vdW-DF2 against r²SCAN+rVV10": {"on_each_member's_sign": {"agree": 2, "disagree": 0}, "on_each_pair's_order": {"agree": 0, "disagree": 0, "too_close_to_tell": 1}, "mean_difference": -0.06, "mean_absolute_difference_as_percent_of_the_mean_size": 2.3, "mean_absolute_difference_in_changes_between_members_as_percent_of_their_mean_size": null}, "PBE0-D3(BJ) against r²SCAN+rVV10": {"on_each_member's_sign": {"agree": 2, "disagree": 0}, "on_each_pair's_order": {"agree": 0, "disagree": 0, "too_close_to_tell": 1}, "mean_difference": -0.085, "mean_absolute_difference_as_percent_of_the_mean_size": 3.2, "mean_absolute_difference_in_changes_between_members_as_percent_of_their_mean_size": null}}}, {"quantity": "a typical barrier, in eV", "methods_and_checks": ["Plane-wave PAW DFT in VASP 6.6.1, at Γ, in periodic amorphous cells with no surface, which a learned potential quenched or annealed and DFT relaxed. The learned potential PET-MAD searched the bonds, and r²SCAN+rVV10 repeated a few. The other methods are single points at its structures. A molecule H–Y splits across a bond M–X, to give M–Y and X–H. It reacts, with no second one to help it, and energies have no zero-point term. A top is a path's highest saddle, and its barrier counts from the lowest minimum found before it, inside the film. A lowest value is among the few bonds that DFT repeated, and a typical one is a mean over about three near the potential's median. Energies over the free gas include the strain of making room in a cell of fixed volume, which a surface would spare, and which can outweigh the bonds' own energies in a dense film or for a large molecule. At a metal, Y usually ends among several cations, of which M is only one and needn't be the nearest, so a film's different bonds can give much the same products. In a silicate X may have no second Si, so that the reaction there cuts no bridge between two Si. These reactions missed our thin check against measurements: the lowest energies of reaction were about 1.1 eV (530%) too low, the measured ones lay between our lowest and typical ones, and one of three orders was wrong. In small molecules all four functionals put such tops about 0.2 eV (15%) under CCSD(T)'s, so their agreement doesn't bound the error. A typical value is also unsure by about 0.2 eV (11 to 27%), from the choice of bonds. In films with a metal, a harder search moved values by up to 0.4 eV (about half their size), and a large molecule's typical ones by far more."], "members": [{"member": "Si–N", "note": "It's over 3 bonds. M and X stay bonded at 2 of them. A doubt at one of them: The path's own end is only 0.02 eV under its top, so the way on to the products' lowest form may pass higher.", "r²SCAN+rVV10": 2.7, "r²SCAN": 2.71, "rev-vdW-DF2": 2.63, "PBE0-D3(BJ)": 2.63}, {"member": "Si–O", "note": "It's over 3 bonds. M and X stay bonded at 1 of them.", "r²SCAN+rVV10": 2.68, "r²SCAN": 2.68, "rev-vdW-DF2": 2.58, "PBE0-D3(BJ)": 2.62}], "agreement": {"margin": 0.1, "all methods": {"on_each_member's_sign": {"agree": 2, "disagree": 0}, "on_each_pair's_order": {"agree": 0, "disagree": 0, "too_close_to_tell": 1}}, "r²SCAN against r²SCAN+rVV10": {"on_each_member's_sign": {"agree": 2, "disagree": 0}, "on_each_pair's_order": {"agree": 0, "disagree": 0, "too_close_to_tell": 1}, "mean_difference": 0.005, "mean_absolute_difference_as_percent_of_the_mean_size": 0.2, "mean_absolute_difference_in_changes_between_members_as_percent_of_their_mean_size": null}, "rev-vdW-DF2 against r²SCAN+rVV10": {"on_each_member's_sign": {"agree": 2, "disagree": 0}, "on_each_pair's_order": {"agree": 0, "disagree": 0, "too_close_to_tell": 1}, "mean_difference": -0.085, "mean_absolute_difference_as_percent_of_the_mean_size": 3.2, "mean_absolute_difference_in_changes_between_members_as_percent_of_their_mean_size": null}, "PBE0-D3(BJ) against r²SCAN+rVV10": {"on_each_member's_sign": {"agree": 2, "disagree": 0}, "on_each_pair's_order": {"agree": 0, "disagree": 0, "too_close_to_tell": 1}, "mean_difference": -0.065, "mean_absolute_difference_as_percent_of_the_mean_size": 2.4, "mean_absolute_difference_in_changes_between_members_as_percent_of_their_mean_size": null}}}, {"quantity": "a typical energy of reaction, in eV", "methods_and_checks": ["Plane-wave PAW DFT in VASP 6.6.1, at Γ, in periodic amorphous cells with no surface, which a learned potential quenched or annealed and DFT relaxed. The learned potential PET-MAD searched the bonds, and r²SCAN+rVV10 repeated a few. The other methods are single points at its structures. A molecule H–Y splits across a bond M–X, to give M–Y and X–H. It reacts, with no second one to help it, and energies have no zero-point term. A top is a path's highest saddle, and its barrier counts from the lowest minimum found before it, inside the film. A lowest value is among the few bonds that DFT repeated, and a typical one is a mean over about three near the potential's median. Energies over the free gas include the strain of making room in a cell of fixed volume, which a surface would spare, and which can outweigh the bonds' own energies in a dense film or for a large molecule. At a metal, Y usually ends among several cations, of which M is only one and needn't be the nearest, so a film's different bonds can give much the same products. In a silicate X may have no second Si, so that the reaction there cuts no bridge between two Si. These reactions missed our thin check against measurements: the lowest energies of reaction were about 1.1 eV (530%) too low, the measured ones lay between our lowest and typical ones, and one of three orders was wrong. In small molecules all four functionals put such tops about 0.2 eV (15%) under CCSD(T)'s, so their agreement doesn't bound the error. A typical value is also unsure by about 0.2 eV (11 to 27%), from the choice of bonds. In films with a metal, a harder search moved values by up to 0.4 eV (about half their size), and a large molecule's typical ones by far more."], "members": [{"member": "Si–N", "note": "It's over 3 bonds. M and X stay bonded at 2 of them.", "r²SCAN+rVV10": 1.42, "r²SCAN": 1.52, "rev-vdW-DF2": 1.41, "PBE0-D3(BJ)": 1.31}, {"member": "Si–O", "note": "It's over 3 bonds. M and X stay bonded at 1 of them.", "r²SCAN+rVV10": 2.04, "r²SCAN": 2.15, "rev-vdW-DF2": 1.93, "PBE0-D3(BJ)": 1.95}], "agreement": {"margin": 0.1, "all methods": {"on_each_member's_sign": {"agree": 2, "disagree": 0}, "on_each_pair's_order": {"agree": 1, "disagree": 0}}, "r²SCAN against r²SCAN+rVV10": {"on_each_member's_sign": {"agree": 2, "disagree": 0}, "on_each_pair's_order": {"agree": 1, "disagree": 0}, "mean_difference": 0.105, "mean_absolute_difference_as_percent_of_the_mean_size": 6.1, "mean_absolute_difference_in_changes_between_members_as_percent_of_their_mean_size": 1.6}, "rev-vdW-DF2 against r²SCAN+rVV10": {"on_each_member's_sign": {"agree": 2, "disagree": 0}, "on_each_pair's_order": {"agree": 1, "disagree": 0}, "mean_difference": -0.06, "mean_absolute_difference_as_percent_of_the_mean_size": 3.5, "mean_absolute_difference_in_changes_between_members_as_percent_of_their_mean_size": 16.1}, "PBE0-D3(BJ) against r²SCAN+rVV10": {"on_each_member's_sign": {"agree": 2, "disagree": 0}, "on_each_pair's_order": {"agree": 1, "disagree": 0}, "mean_difference": -0.1, "mean_absolute_difference_as_percent_of_the_mean_size": 5.8, "mean_absolute_difference_in_changes_between_members_as_percent_of_their_mean_size": 3.2}}}]}